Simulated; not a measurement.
{"formula": "LaTiNbO6", "space_group": "C2", "property": "core-level shift in X-ray photoemission", "of": {"line": "O 1s", "reference": "IrO₂, in space group 136"}, "method": {"name": "r²SCAN without spin–orbit coupling, with a core electron taken out of one atom in a supercell of 54 atoms, and the valence electrons relaxed (ΔSCF). Our own script subtracts the reference crystal's result", "program": "VASP 6.6.1, with our DFT code and pydefect 0.10.1 for a charged supercell's images", "known_error": "In our tests on 16 lines of oxides with a gap, 11 shifts were 0.4 to 1.5 eV above the measured ones, by 1.1 on average, and the others, which were Ti's and those of the narrow-gap Bi₂O₂Se, were up to 0.8 below them."}, "notes": ["The hole leaves the supercell charged. The screening part includes a correction of +0.49 eV for its periodic images, with the electrons' permittivity of 4.1 to 5.2 that our DFT code gives in r²SCAN.", "Counted from the valence band's top, as the known error's measurements of such crystals are too, a shift tells as much of that top as of the atom's charge. Counted from the Fermi level, as most spectra are, the line would lie higher by up to that top's real distance from the conduction band. The top is r²SCAN's, whose error differs between kinds of state, so a small shift between two crystals with unlike tops may be the functional's.", "The sites of O are numbered as the structure lists them, and a value without a site is the mean over its atoms.", "A positive shift is a higher binding energy than the reference's. The initial-state part is from the level's depth in the ground state, and the screening part is positive where the hole is screened less well than in the reference. Satellites, vibrations and surfaces are left out.", "The level's depth is from the crystal's own cell, and the screening part from two runs of the supercell with the same settings, with the hole and without. There the hole's atom is a species of its own, and the others may have softer PAW files.", "The reference was calculated at its measured structure.", "The remaining notes are on the crystal's structure and ground state.", "In a wide-gap oxide of Ti, V, Nb, Ta, Mo or W, the gap in r²SCAN is typically 0 to 15% below the measured edge of absorption, by our tests."], "values": {"binding_energy_from_the_valence_band_top_eV": 527.51, "binding_energy_shift_eV": -2.49, "initial_state_part_eV": -3.72, "screening_part_eV": 1.23, "binding_energy_from_the_valence_band_top_by_site_eV": {"O1": 527.6, "O2": 527.44, "O3": 527.38, "O4": 527.61, "O5": 527.63, "O6": 527.39}, "binding_energy_shift_by_site_eV": {"O1": -2.4, "O2": -2.56, "O3": -2.62, "O4": -2.39, "O5": -2.37, "O6": -2.61}, "initial_state_part_by_site_eV": {"O1": -3.58, "O2": -3.82, "O3": -3.88, "O4": -3.57, "O5": -3.63, "O6": -3.83}, "screening_part_by_site_eV": {"O1": 1.18, "O2": 1.26, "O3": 1.26, "O4": 1.18, "O5": 1.26, "O6": 1.22}, "counted_from": "the valence band's top", "reference_counted_from": "the Fermi level"}, "structure": {"cell": {"a": 11.191, "b": 8.858, "c": 5.273, "beta": 115.06}, "sites": [["La", "2a", 0, 0, 0], ["La", "2b", 0, 0.3796, 0.5], ["Ti", "4c", 0.236, 0.6059, 0.2023], ["Nb", "4c", 0.2304, 0.77, 0.6955], ["O", "4c", 0.1411, 0.6063, 0.7931], ["O", "4c", 0.1406, 0.1498, 0.4041], ["O", "4c", 0.141, 0.2279, 0.9029], ["O", "4c", 0.1406, 0.7678, 0.2865], ["O", "4c", 0.1404, 0.9343, 0.7724], ["O", "4c", 0.1462, 0.4467, 0.2785]], "relaxed_in": "r²SCAN", "starting_structure": "a calculated one from the Materials Project"}, "ground_state": {"method": "r²SCAN", "program": "our DFT code", "energy_above_hull_meV_per_atom": 14, "magnetic_order": "none"}, "notes_on_the_results": {"notes": ["The remaining notes are on the crystal's structure and ground state.", "The crystal lies 14 meV per atom above another structure of this formula, one from the Materials Project in space group Pna2_1."]}, "run_times": {"this_property": ["Our DFT code, r²SCAN DFPT permittivity and Born charges with their ground state (18 atoms, 45 k-points, further k-points of its own for the field's response): 12 s on 16 vCPUs (AMD EPYC).", "pydefect, image-charge correction: 3 s on 4 vCPUs (AMD EPYC).", "Its runs, timed or not, include those on its reference."]}}